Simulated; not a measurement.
{"formula": "IrAl", "space_group": "Pm-3m", "property": "relaxed structure and ground state", "method": {"name": "PBE", "program": "dft", "in_general": "The crystal is relaxed with density functional theory in a plane-wave PAW code, using PBE, a GGA functional, with spin. DFT starts from a learned potential's guess (PET-MAD or PET-OMat) where that lies near the starting structure, and from the starting structure too where the guess goes far. A few collinear magnetic orders are tried wherever a moment survives, and the relaxation keeps the starting symmetry unless such an order lowers it. All this is at 0 K, for perfectly ordered crystals, without zero-point energy, spin–orbit coupling, a Hubbard U or long-range dispersion forces."}, "structure": {"cell": {"a": 3.016}, "sites": [["Ir", "1a", 0, 0, 0], ["Al", "1b", 0.5, 0.5, 0.5]], "relaxed_in": "PBE", "starting_structure": "a calculated one from the Open Quantum Materials Database", "before_relaxation": {"space_group": "Pm-3m", "cell": {"a": 2.998}, "sites": [["Ir", "1a", 0, 0, 0], ["Al", "1b", 0.5, 0.5, 0.5]]}}, "values": {"volume_Å3_per_atom": 13.71, "density_g_per_cm3": 13.27, "formation_energy_eV_per_atom": -0.927, "band_gap_eV": 0.0, "magnetic_order": "none"}, "notes_on_the_results": {"notes": ["Relaxed IrAl: space group Pm-3m, 2 atoms in the primitive cell, 13.71 Å³ per atom, 13.27 g/cm³", "Neighbours: Ir has 8 Al at 2.61 Å and 6 Ir at 3.02 Å. Al has 8 Ir at 2.61 Å and 6 Al at 3.02 Å.", "Formation energy: −0.927 eV per atom, from fcc Ir (space group Fm-3m) and fcc Al (space group Fm-3m).", "Magnetism: no moments. No lower state came from starting with parallel spins.", "Band gap (PBE): none, so it is a metal. Its electrons could fill whole bands, but these overlap the next by at least 1.67 eV. The density of states at the Fermi level, averaged over about 0.1 eV, is 0.21 per eV per atom."]}, "run_times": {"this_calculation": ["The learned potential PET-MAD, first guess at the structure, which DFT may not use (2 atoms): 12 s on 4 vCPUs (AMD EPYC).", "PBE single point, 4 runs (2 atoms): from 4 s (500 k-points, spin-polarised) to 6 s (2,048 k-points, spin-polarised, light settings) on 4 vCPUs (AMD EPYC), summing to 18 s.", "PBE relaxation, 2 runs (2 atoms): 7 s (3,456 k-points, 5 steps) and 9 s (8,788 k-points, 4 steps) on 4 vCPUs (AMD EPYC).", "PBE single point with band energies (2 atoms, 1,458 k-points, bands at 288 k-points): 5 s on 4 vCPUs (AMD EPYC).", "Together these used 3.4 vCPU-minutes."]}}